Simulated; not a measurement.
{"material": "amorphous SiO₂/largely crystalline HfO₂ with an oxide layer of 75% Lu and 25% V", "family": "dipole layers between amorphous silica and largely crystalline hafnia", "design": {"dopant": "Lu", "codopant": "V", "share": 25}, "added_cations_1e14_per_cm2": {"Lu": 5.44, "V": 1.81}, "method": "Learned potentials made this structure. NEP89 quenched the two films, and PET-MAD relaxed them, and then, with every mass set to 25 u, melted the middle of the stack at 5000 K, held it at 3200 K for 4.5 ps, cooled it to 1400 K in 9 ps and then to 100 K, and relaxed it. r²SCAN at 500 eV (PAW, Γ point, dipole correction) then relaxed it for up to 12 steps, towards 0.12 eV/Å. Atoms tagged 0 stayed where the potentials put them, and those tagged 2 moved as one body. The undoped stacks' and crystalline oxides' values were calculated beforehand in the DFT code, with the same PAW files. A threshold shift is the vacuum step of a blank, which is the same stack with a layer of HfO₂, less this stack's.", "check_against_measurements": "This method missed its check: for six elements, differences between mean shifts were 0.32 V off, where 0.25 was allowed and predicting no change gives 0.44. That supports a large change's direction, and not its size. The other quantities are unchecked. No measured shift was compared for Lu. No measured shift was compared for V.", "limits": "There is no silicon channel, gate metal or fixed charge, and the layer was put at the interface by hand. The potentials have no explicit long-range electrostatics. PET-MAD's energies favour large dipoles more than r²SCAN's do, so it probably exaggerates differences between layers. The slab's free faces can set its gap. The melt's height is fixed by an assumed volume for each oxide, which the added thickness mostly repeats.", "note": "This is one small glass. Its step scatters from glass to glass by 0.6 to 1.2 V, depending on the layer, so only the mean of many is a prediction. A state's shares are as the DFT code divides it among the atoms, and another division would give other shares.", "zero_of_the_shifts": "The blank only adds HfO₂ to HfO₂, which should shift nothing, yet its vacuum step lies 0.26 ± 0.05 V from that of the stack with no layer, for an unknown cause. So the zero of these shifts is unsure by about that much, and those from the blank were mostly more negative than the measured ones. This layer's mean shift is negative from the blank and positive from the stack with no layer, so the calculation doesn't show which way it moves a threshold.", "threshold_shift_of_all_cells_V": {"mean": -0.107, "standard_error": 0.081, "cells": 127, "mean_from_the_stack_with_no_layer": 0.166}, "r2SCAN": {"vacuum_step_hafnia_less_silica_eV": -1.276, "slab_gap_eV": 2.609, "highest_filled_state_shares": {"O": 0.9, "Si": 0.0, "Hf": 0.04, "Lu": 0.06, "V": 0.0}, "lowest_empty_state_shares": {"O": 0.3, "Si": 0.0, "Hf": 0.02, "Lu": 0.02, "V": 0.66}, "threshold_shift_V": 0.186, "largest_force_left_eV_per_angstrom": 0.113, "dopants": {"Lu": {"effective_coordination_number": 5.23, "oxygen_bond_angstrom": 2.191, "share_of_its_oxygens_on_Si": 0.33, "share_of_its_oxygens_on_Hf": 0.62}, "V": {"effective_coordination_number": 3.86, "oxygen_bond_angstrom": 1.706, "share_of_its_oxygens_on_Si": 0.12, "share_of_its_oxygens_on_Hf": 0.5}}, "Si_O_Si_bridges": 43, "oxygens_on_one_Si": 10, "O_O_bonds": 0}, "structure_from_the_learned_potentials": {"cell_angstrom": [10.5, 10.5, 30.0], "elements": "O O O Si O O Si Si O O O O O O Si O O Si Si O O O Si O O Si Si Si Si O O O Si Si O O O O O O O O O Si O Si O O O O O O Si Si Si O Si O Si O Si O O Si O Si Si O O O O O O O Hf Hf O O O Hf O O O Hf O Hf Hf O O O O Hf O Hf O O Hf O Hf O Hf O O Hf O Hf O O O O O O Hf O O O O Hf Hf Hf O O O O O Hf O Hf O O O Hf Hf Hf O O Hf O Hf O O O O O O O Lu O Lu O Lu Lu O Lu O O Lu V O O V O O O O O", "tags": "0101010001001100011110011111000000101000011100110011001110000000111100112121111221111222211111112111122221221222211122112221111212112112212211211111111111111111111111", "positions_angstrom": [[1.491, 1.993, 9.09], [2.292, 3.942, 10.608], [9.067, 2.102, 5.584], [4.215, 2.368, 14.566], [9.126, 8.83, 7.742], [0.797, 8.233, 12.614], [10.117, 4.784, 8.466], [3.852, 3.66, 6.753], [1.049, 8.034, 7.808], [5.082, 8.476, 10.474], [8.272, 7.332, 5.741], [5.706, 0.946, 8.311], [7.17, 2.06, 10.156], [0.221, 10.2, 9.175], [5.2, 6.271, 7.368], [8.322, 10.027, 5.546], [3.523, 3.583, 8.313], [0.482, 1.06, 10.014], [0.926, 4.544, 11.182], [9.406, 5.734, 13.372], [8.147, 0.937, 12.354], [2.605, 4.09, 5.841], [10.39, 8.672, 8.744], [1.007, 0.763, 11.476], [9.31, 9.551, 13.582], [8.358, 2.137, 11.279], [6.17, 9.525, 11.007], [9.486, 4.104, 13.244], [1.323, 4.971, 6.215], [8.034, 4.657, 5.938], [4.728, 7.453, 6.362], [4.507, 6.543, 8.815], [7.152, 0.854, 9.062], [3.943, 8.838, 6.658], [2.59, 7.878, 10.45], [4.949, 4.838, 6.663], [1.552, 6.877, 18.457], [9.481, 3.463, 7.762], [6.614, 1.457, 5.865], [8.233, 0.871, 7.843], [0.058, 4.29, 5.476], [7.203, 9.942, 9.846], [10.24, 4.677, 10.055], [3.902, 7.915, 9.493], [1.112, 4.947, 7.843], [1.286, 8.006, 6.196], [9.618, 1.905, 10.292], [3.728, 1.794, 10.384], [4.82, 10.1, 6.231], [6.773, 6.34, 7.629], [8.38, 3.5, 12.164], [10.433, 7.802, 10.124], [9.26, 3.594, 6.145], [5.319, 1.043, 6.721], [2.789, 2.834, 9.549], [4.026, 0.816, 15.033], [4.0, 1.158, 11.83], [9.29, 6.03, 7.826], [9.034, 8.709, 6.117], [0.013, 8.662, 5.468], [8.076, 6.075, 6.745], [2.578, 8.879, 5.807], [1.52, 6.485, 5.718], [8.101, 0.973, 6.22], [2.923, 3.07, 15.294], [1.169, 7.542, 11.176], [7.823, 10.105, 13.224], [6.54, 5.476, 14.611], [3.565, 8.89, 8.237], [4.25, 2.17, 6.325], [3.165, 10.443, 12.527], [5.417, 0.305, 11.706], [6.93, 5.362, 23.826], [6.815, 7.237, 20.246], [4.218, 5.6, 23.926], [4.952, 0.199, 19.058], [0.811, 4.246, 17.535], [6.389, 0.308, 20.512], [5.07, 5.683, 19.214], [4.335, 1.697, 23.965], [8.242, 0.248, 23.968], [9.302, 3.451, 14.713], [6.478, 3.705, 20.437], [7.117, 6.002, 18.57], [1.283, 6.024, 11.642], [7.0, 7.29, 23.139], [1.436, 3.556, 22.357], [5.296, 7.312, 24.359], [0.016, 3.48, 23.945], [1.58, 3.742, 20.245], [9.087, 5.496, 19.432], [0.543, 5.404, 19.48], [0.338, 7.318, 20.612], [1.412, 1.823, 19.468], [8.441, 1.243, 21.556], [6.338, 6.923, 16.962], [9.592, 9.07, 23.761], [2.754, 6.829, 20.971], [4.758, 7.041, 20.538], [5.652, 1.83, 17.98], [2.504, 0.231, 16.341], [8.058, 8.048, 24.532], [8.345, 6.173, 21.995], [9.208, 5.099, 23.52], [5.725, 1.946, 22.532], [5.146, 3.444, 18.943], [2.749, 2.106, 22.884], [4.928, 5.387, 22.111], [8.584, 7.522, 18.246], [2.364, 5.012, 23.363], [3.013, 10.489, 24.125], [8.517, 9.003, 22.05], [6.42, 3.868, 22.378], [2.534, 5.592, 15.873], [3.241, 9.371, 21.828], [9.932, 1.725, 18.892], [10.291, 6.759, 24.005], [4.208, 8.926, 23.595], [9.852, 8.842, 17.448], [8.84, 7.662, 20.398], [4.665, 3.647, 24.44], [5.526, 0.007, 24.086], [8.053, 3.287, 23.424], [9.441, 9.494, 19.508], [0.164, 5.122, 21.896], [8.308, 0.628, 19.547], [0.934, 0.853, 15.12], [9.419, 1.792, 23.302], [4.98, 7.691, 14.689], [0.24, 0.342, 23.913], [7.93, 7.759, 14.872], [9.723, 7.566, 14.026], [6.862, 0.107, 22.46], [2.065, 8.486, 19.82], [0.129, 7.697, 15.794], [2.911, 7.34, 23.821], [1.722, 0.21, 22.392], [4.176, 10.147, 17.303], [1.328, 6.817, 22.614], [5.833, 8.761, 22.192], [0.471, 1.824, 21.75], [3.729, 1.799, 19.652], [0.87, 8.786, 22.728], [8.068, 2.163, 16.716], [2.587, 9.128, 15.005], [6.712, 10.342, 14.387], [6.726, 0.661, 16.433], [0.401, 3.748, 12.489], [7.305, 3.79, 15.7], [1.419, 9.308, 17.689], [2.201, 7.568, 16.431], [4.561, 9.582, 13.937], [6.663, 4.29, 17.69], [1.088, 10.318, 13.275], [6.961, 10.21, 18.273], [1.566, 10.453, 20.262], [10.114, 1.883, 16.502], [6.419, 6.99, 15.26], [7.039, 8.97, 12.265], [5.679, 2.697, 15.111], [2.351, 4.13, 16.657], [3.515, 4.068, 17.827], [4.128, 2.362, 12.932], [4.053, 8.593, 19.422], [1.721, 1.712, 17.518], [9.14, 10.364, 16.604]]}, "structure_after_r2SCAN": {"cell_angstrom": [10.5, 10.5, 30.0], "elements": "O O O Si O O Si Si O O O O O O Si O O Si Si O O O Si O O Si Si Si Si O O O Si Si O O O O O O O O O Si O Si O O O O O O Si Si Si O Si O Si O Si O O Si O Si Si O O O O O O O Hf Hf O O O Hf O O O Hf O Hf Hf O O O O Hf O Hf O O Hf O Hf O Hf O O Hf O Hf O O O O O O Hf O O O O Hf Hf Hf O O O O O Hf O Hf O O O Hf Hf Hf O O Hf O Hf O O O O O O O Lu O Lu O Lu Lu O Lu O O Lu V O O V O O O O O", "tags": "0101010001001100011110011111000000101000011100110011001110000000111100112121111221111222211111112111122221221222211122112221111212112112212211211111111111111111111111", "positions_angstrom": [[1.491, 1.993, 9.09], [2.372, 3.905, 10.598], [9.067, 2.102, 5.584], [4.597, 2.33, 14.427], [9.126, 8.83, 7.742], [0.887, 8.183, 12.587], [10.117, 4.784, 8.466], [3.852, 3.66, 6.753], [1.049, 8.034, 7.808], [5.125, 8.42, 10.456], [8.272, 7.332, 5.741], [5.706, 0.946, 8.311], [7.193, 2.039, 10.175], [0.23, 10.198, 9.144], [5.2, 6.271, 7.368], [8.322, 10.027, 5.546], [3.523, 3.583, 8.313], [0.506, 1.036, 10.005], [1.002, 4.517, 11.132], [9.491, 5.66, 13.349], [8.22, 0.857, 12.302], [2.605, 4.09, 5.841], [10.39, 8.672, 8.744], [1.037, 0.698, 11.449], [9.416, 9.474, 13.509], [8.407, 2.091, 11.275], [6.257, 9.442, 10.935], [9.627, 4.05, 13.198], [1.323, 4.971, 6.215], [8.034, 4.657, 5.938], [4.728, 7.453, 6.362], [4.507, 6.543, 8.815], [7.152, 0.854, 9.062], [3.943, 8.838, 6.658], [2.615, 7.899, 10.435], [4.949, 4.838, 6.663], [1.999, 6.874, 18.217], [9.481, 3.463, 7.762], [6.614, 1.457, 5.865], [8.233, 0.871, 7.843], [0.058, 4.29, 5.476], [7.251, 9.9, 9.763], [10.275, 4.653, 10.05], [3.917, 7.913, 9.484], [1.112, 4.947, 7.843], [1.286, 8.006, 6.196], [9.651, 1.892, 10.274], [3.797, 1.748, 10.311], [4.82, 10.1, 6.231], [6.773, 6.34, 7.629], [8.465, 3.426, 12.199], [10.444, 7.792, 10.118], [9.26, 3.594, 6.145], [5.319, 1.043, 6.721], [2.821, 2.792, 9.533], [4.317, 0.805, 14.927], [4.159, 1.141, 11.749], [9.29, 6.03, 7.826], [9.034, 8.709, 6.117], [0.013, 8.662, 5.468], [8.076, 6.075, 6.745], [2.578, 8.879, 5.807], [1.52, 6.485, 5.718], [8.101, 0.973, 6.22], [3.389, 3.142, 15.151], [1.202, 7.52, 11.142], [7.937, 9.995, 13.126], [6.48, 5.452, 14.764], [3.565, 8.89, 8.237], [4.25, 2.17, 6.325], [3.282, 10.492, 12.471], [5.539, 0.235, 11.621], [7.337, 5.422, 23.588], [7.191, 7.231, 20.094], [4.625, 5.659, 23.688], [5.272, 0.212, 18.842], [1.094, 4.235, 17.266], [6.744, 0.435, 20.285], [5.399, 5.668, 19.095], [4.741, 1.757, 23.728], [8.649, 0.308, 23.73], [9.544, 3.398, 14.678], [6.862, 3.778, 20.184], [7.516, 5.904, 18.528], [1.355, 5.998, 11.575], [7.406, 7.35, 22.902], [1.843, 3.615, 22.119], [5.703, 7.372, 24.121], [0.423, 3.54, 23.708], [1.979, 3.819, 20.014], [9.475, 5.434, 19.204], [0.93, 5.458, 19.275], [0.683, 7.389, 20.315], [1.798, 1.878, 19.302], [8.845, 1.31, 21.295], [6.619, 6.967, 17.023], [9.999, 9.13, 23.523], [3.097, 6.877, 20.748], [5.123, 7.071, 20.345], [5.85, 1.852, 17.707], [2.73, 0.29, 16.199], [8.465, 8.108, 24.295], [8.752, 6.232, 21.757], [9.615, 5.159, 23.282], [6.132, 2.006, 22.295], [5.4, 3.462, 18.752], [3.155, 2.166, 22.646], [5.335, 5.446, 21.873], [8.943, 7.514, 18.075], [2.771, 5.072, 23.125], [3.42, 10.548, 23.887], [8.924, 9.063, 21.813], [6.827, 3.928, 22.14], [2.708, 5.617, 15.582], [3.657, 9.444, 21.601], [10.343, 1.79, 18.718], [10.698, 6.819, 23.768], [4.614, 8.986, 23.358], [10.112, 8.917, 17.245], [9.198, 7.778, 20.168], [5.072, 3.707, 24.202], [5.933, 0.067, 23.848], [8.46, 3.346, 23.186], [9.667, 9.62, 19.252], [0.574, 5.19, 21.648], [8.599, 0.796, 19.249], [1.143, 0.953, 15.025], [9.826, 1.851, 23.065], [4.976, 7.758, 14.972], [0.647, 0.402, 23.675], [8.028, 7.658, 14.812], [9.841, 7.507, 13.979], [7.269, 0.166, 22.222], [2.438, 8.526, 19.549], [0.377, 7.717, 15.636], [3.318, 7.4, 23.584], [2.128, 0.27, 22.154], [4.302, 10.098, 17.201], [1.735, 6.877, 22.376], [6.24, 8.821, 21.955], [0.888, 1.884, 21.505], [4.072, 1.892, 19.501], [1.277, 8.846, 22.491], [8.37, 2.244, 16.838], [2.711, 9.223, 14.791], [6.844, 10.207, 14.294], [7.104, 0.701, 16.24], [0.519, 3.699, 12.436], [7.572, 3.798, 15.608], [1.653, 9.333, 17.497], [2.586, 7.604, 16.204], [4.705, 9.534, 13.839], [6.891, 4.33, 17.516], [1.231, 10.274, 13.267], [7.172, 10.217, 18.059], [1.952, 10.485, 20.024], [10.434, 2.074, 16.432], [6.497, 6.998, 15.354], [7.156, 8.867, 12.159], [6.116, 2.559, 14.885], [2.664, 4.184, 16.439], [3.806, 4.227, 17.638], [4.441, 2.349, 12.802], [4.428, 8.607, 19.23], [2.111, 1.827, 17.348], [9.348, 10.43, 16.411]]}, "run_times": ["melt and quench of 2 cells with the learned potential PET-MAD, 64 runs (166 atoms): 2,154 to 5,784 s each on 4 vCPUs (AMD EPYC, Intel Xeon).", "r²SCAN relaxation, 128 runs (166 atoms): 105 to 1,331 s each on 16 vCPUs (AMD EPYC, Intel Xeon).", "HSE06 single point, 4 runs (166 atoms): 448 to 877 s each on 16 vCPUs (AMD EPYC, Intel Xeon)."]}